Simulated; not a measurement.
{"formula": "UGeSe", "space_group": "I4/mmm", "property": "electric field gradients and quadrupole couplings", "method": {"name": "r²SCAN", "program": "dft", "known_error": "In our tests on 74 crystals, none a known magnet or with a U, 83 quadrupole couplings lay typically 10% from the measured ones, but small ones can be far off, and in four salts with nearly degenerate d orbitals Fe's Mössbauer splittings were mostly 1.6 to 3 times too large."}, "notes": ["The gradients are for atoms at rest. Vzz is the tensor's principal value of largest size. A coupling is the size of eQVzz/h, for the isotope's tabulated quadrupole moment Q (Stone, IAEA, INDC(NDS)-0833, 2021).", "Spin–orbit coupling is left out, which can move the gradients at and beside U. In our tests it moved some heavy elements' by next to nothing, and Bi's in Bi₂Se₃ by over half.", "The gradients are those of the magnetic state, whose order, uneven filling of the orbitals or slight distortion can give a site a gradient or an asymmetry that the structure's symmetry forbids. Where it makes a site's atoms differ, the largest is given. An NQR line leaves out the hyperfine field of that order, which would split it.", "The remaining notes are on the crystal's structure and ground state.", "A partly filled 5f shell has several states in r²SCAN, and a calculation can end in one that is up to 0.1 eV per atom above the lowest, with another gap and another ranking of the magnetic orders. In our tests, r²SCAN's volumes for metals with moments on uranium ran from 4% too small to 7% too large.", "DFT can miss strong correlation in the 5f bands of uranium, so the real states at the Fermi level may be quite different.", "r²SCAN can give a metal moments that are too large, or that the real one lacks, and can choose the wrong order."], "caution": "Some of these results are doubtful; see the notes after them.", "structure": {"cell": {"a": 3.95, "c": 17.391}, "sites": [["U", "4e", 0, 0, 0.1336], ["Ge", "4c", 0, 0.5, 0], ["Se", "4e", 0, 0, 0.3124]], "relaxed_in": "r²SCAN", "starting_structure": "a measured one from the Crystallography Open Database"}, "values": {"sites": {"U": {"Vzz_1e21_V_per_m2": null}, "Ge": {"Vzz_1e21_V_per_m2": -23.7, "asymmetry": 0.55, "Vzz_axis": "along c", "isotope": "73Ge", "quadrupole_coupling_size_MHz": 112, "highest_NQR_line_MHz": 18.3}, "Se": {"Vzz_1e21_V_per_m2": -2.03, "asymmetry": 0.0}}}, "ground_state": {"method": "r²SCAN", "program": "dft", "energy_above_hull_meV_per_atom": 9, "magnetic_order": "antiferromagnetic", "kind_of_order_is_decided_in_this_method": false}, "notes_on_the_results": {"notes": ["In 10²¹ V/m², Vzz comes out as +14.1 (asymmetry 0.00) at U. That isn't given as a value, since the f shell may be partly filled, and this calculation can't be relied on for which of its orbitals are filled.", "By Löwdin's projections, Ge's p orbital along the axis of Vzz holds 1.14 electrons, and the two across it 0.76 each on average. These counts move charge from anions to cations, so they compare only between sites with like neighbours, and to about 0.03 electron. In our tests such counts followed large changes of a gradient, but not always those of about 10%.", "At Se, a coarser mesh of k-points may change the gradient by up to a quarter, or by 0.04 × 10²¹ V/m² where it is small.", "The remaining notes are on the crystal's structure and ground state.", "The ground state's moments on uranium are the spins alone, without the orbital moments that spin–orbit coupling brings. The real moments on uranium, and their order, may be quite different, and in many such metals they vanish.", "The magnetic order is undecided, since the lowest states are too close to rank with confidence."]}, "run_times": {"this_property": ["r²SCAN single point with electric field gradients, 2 runs (6 atoms, spin-polarised): 65 s (1,600 k-points) and 2.2 min (3,087 k-points) on 16 vCPUs (AMD EPYC).", "r²SCAN single point (6 atoms, 800 k-points, spin-polarised): 3.6 min on 4 vCPUs (AMD EPYC).", "Together these used 67 vCPU-minutes."]}}